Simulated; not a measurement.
{"formula": "CaCu3Rh4O12", "space_group": "Im-3", "property": "magnetocrystalline anisotropy and orbital moments", "method": {"name": "r²SCAN with spin–orbit coupling, by second variation with a local stand-in for r²SCAN's exchange–correlation kernel in the spins' response", "program": "dft", "known_error": "On 20 ferromagnetic metals in our tests, given their measured structures and orders, it had the measured easy direction for 15 and the anisotropy constant within a factor of two for 10, but another order can reverse its sign."}, "notes": ["These values belong to the calculated collinear order, which may well not be the real one, and another order would have others.", "The finest k-mesh has 216 points, with 117 empty bands and a smearing of 0.1 eV.", "By its cubic symmetry the crystal has no anisotropy of second order.", "The remaining notes are on the crystal's structure and ground state.", "The measured crystal that matches it was made under high pressure, and may be only metastable at normal pressure.", "r²SCAN binds monovalent Cu in oxides too weakly against divalent Cu and the metal, by about 0.1 eV for each Cu atom in our test against measurement. So it makes Cu₂O unstable against CuO and Cu, though the real one is stable.", "Without a U, r²SCAN can turn an insulating oxide or halide with moments into a metal.", "r²SCAN can give a metal moments that are too large, or that the real one lacks, and can choose the wrong order."], "caution": "The crystal's structure or ground state is in some doubt; see the notes after the results.", "structure": {"cell": {"a": 7.387}, "sites": [["Ca", "2a", 0, 0, 0], ["Cu", "6b", 0, 0.5, 0.5], ["Rh", "8c", 0.25, 0.25, 0.25], ["O", "24g", 0, 0.1672, 0.3108]], "relaxed_in": "r²SCAN", "starting_structure": "a measured one from the Crystallography Open Database"}, "values": {"anisotropy_constant_MJ_per_m3": null}, "ground_state": {"method": "r²SCAN", "program": "dft", "energy_above_hull_meV_per_atom": 9, "magnetic_order": "ferromagnetic"}, "notes_on_the_results": {"notes": ["None of the figures below is given as a value, since it is an oxide or a halide that comes out as a metal, which is often false and then spoils the anisotropy.", "Spin–orbit coupling is added to the collinear state by second variation. In r²SCAN the spin moments within atomic spheres are Cu −0.06, Rh 0.16, O 0.03 μB. The net spin moment gives μ₀M = 0.06 T.", "Orbital moments within atomic spheres, in second variation, with the spins along a, and positive where parallel to the atom's spin: Cu 0.004; Rh 0.027 μB.", "The remaining notes are on the crystal's structure and ground state.", "The Rh ions lie on a symmetry axis and, by a rough count from the net moment, may have their d level partly filled. Uniform strains that split it led to no clearly lower state, but no run started from a Jahn–Teller distortion that alternates from ion to ion. So r²SCAN could have missed a gap that needs such a distortion, or an order of the orbitals or charges."]}, "run_times": {"this_property": ["r²SCAN single point with force-theorem magnetic anisotropy (20 atoms, 6×6×6 k-mesh, spin-polarised): 34 s on 16 vCPUs (AMD EPYC)."]}}